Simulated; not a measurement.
{"formula": "Fe2Co3Pt4", "space_group": "C2/m", "property": "Bader charges", "method": {"name": "r²SCAN, with Bader's analysis of the density", "program": "our DFT code", "known_error": "In our tests on over 100 crystals, our DFT code's and VASP's mean charges of an element differed by 0.01 e in the median, and by about 0.3 e at most, in perchlorates, where our DFT code's match a calculation with all the electrons."}, "notes": ["Sites are numbered by element in the order of the structure's list, and are given only where an element's atoms differ by 0.05 e or more.", "A Bader charge is not an oxidation state: in a salt it's usually smaller, and in an alloy it also counts how the atoms share the space.", "Our own script averages the atoms' charges, and gives any maximum of the density on a bond between two like atoms of a non-metal or metalloid to those atoms.", "Electrons between the atoms, as in an electride, count as an atom's unless the density has a maximum there.", "The values leave out spin–orbit coupling.", "The remaining notes are on the crystal's structure and ground state.", "r²SCAN puts the magnetic metals Cr, Fe and Co too low in energy beside many of their compounds, so one that has been made can seem unstable, most of all where that element is among its competing phases.", "r²SCAN can give a metal moments that are too large, or that the real one lacks, and can choose the wrong order."], "values": {"mean_charges_e": {"Fe": 0.8, "Co": 0.42, "Pt": -0.71}, "charges_of_unlike_sites_e": {"Co1": 0.53, "Co2": 0.36, "Pt1": -0.77, "Pt2": -0.66}, "mean_basin_volumes_Å3": {"Fe": 10.0, "Co": 10.5, "Pt": 17.3}}, "structure": {"cell": {"a": 8.406, "b": 3.85, "c": 7.904, "beta": 109.27}, "sites": [["Fe", "4i", 0.3226, 0, 0.7677], ["Co", "2a", 0, 0, 0], ["Co", "4i", 0.3439, 0, 0.4462], ["Pt", "4i", 0.0171, 0, 0.3365], ["Pt", "4i", 0.3369, 0, 0.1121]], "relaxed_in": "r²SCAN", "starting_structure": "a calculated one from the Alexandria database"}, "ground_state": {"method": "r²SCAN", "program": "our DFT code", "energy_above_hull_meV_per_atom": 48, "magnetic_order": "ferromagnetic"}, "run_times": {"this_property": ["Our DFT code, r²SCAN single point with Bader charges (9 atoms, 756 k-points, spin-polarised): 84 s on 16 vCPUs (AMD EPYC)."]}}